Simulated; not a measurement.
{"formula": "BaSrTa2O7", "space_group": "Immm", "property": "pair of antisites", "of": {"defect": "Ba and Sr on each other's sites", "charge": 0}, "method": {"name": "r²SCAN supercell, relaxed in a fixed cell", "program": "dft", "known_error": "It wasn't checked against measurement; in our tests larger cells changed it by up to 0.52 eV, and may change it by more where the two atoms aren't neighbours or leave their sites."}, "notes": ["Two nearby atoms of unlike elements, from among Ba, Sr and Ta, were exchanged in a supercell of 88 atoms that repeats every 11.1 Å, and all atoms were relaxed in the fixed cell.", "Only the neutral defect was calculated, though in a crystal with a gap a charged one may cost less.", "An element's sites are numbered in the order in which the structure lists them.", "The values leave out spin–orbit coupling.", "The remaining notes are on the crystal's structure and ground state.", "The gap in r²SCAN is typically 20 to 30% too narrow, by our tests."], "structure": {"cell": {"a": 3.993, "b": 7.838, "c": 20.294}, "sites": [["Ba", "4i", 0, 0, 0.2378], ["Sr", "2a", 0, 0, 0], ["Sr", "2d", 0.5, 0, 0.5], ["Ta", "8l", 0, 0.2519, 0.3972], ["O", "4h", 0, 0.2129, 0.5], ["O", "4i", 0, 0, 0.3877], ["O", "4j", 0.5, 0, 0.0795], ["O", "8l", 0, 0.2464, 0.0924], ["O", "8l", 0, 0.2964, 0.3072]], "relaxed_in": "r²SCAN", "starting_structure": "a measured one from the Crystallography Open Database"}, "values": {"energy_to_exchange_two_nearby_atoms_eV": 0.53}, "ground_state": {"method": "r²SCAN", "program": "dft", "energy_above_hull_meV_per_atom": 0, "magnetic_order": "none"}, "notes_on_the_results": {"notes": ["The cheapest pair is Ba–Sr2 (5.68 Å), whose exchange takes 0.53 eV.", "The mean distance to the atoms that were nearest to each site goes from 2.71 to 2.61 Å with Sr on Ba's site (6 O) and from 2.67 to 2.74 Å with Ba on Sr2's site (8 O).", "The crystal's gap in r²SCAN is 2.74 eV, and the swap leaves no level deep in it, and no free electrons or holes.", "A learned potential (PET-OMat) gave DFT its first guesses, and found no other low minimum by pushing the atoms around this pair, leaving aside any in which it goes back. Also relaxed: another Ba–Sr2 (5.68 Å), at the same energy; Ba–Sr1 (4.83 Å), 0.17 eV higher. Further pairs were relaxed only with that potential, which puts Ba–Ta (3.79 Å), Sr2–Ta (3.50 Å), Ba–Ta (3.91 Å) and Sr1–Ta (3.48 Å) higher, though it can misrank them."]}, "run_times": {"this_property": ["The learned potential PET-OMat, relaxations of a supercell with an antisite pair (88 atoms, 7 defect positions): 69 s on 16 vCPUs (Intel Xeon).", "r²SCAN relaxation in a fixed cell, 3 runs (88 atoms, 8 k-points, 5 steps): 36 to 45 s each on 16 vCPUs (AMD EPYC), summing to 2.1 min.", "r²SCAN single point, 5 runs (88 atoms): from 43 s (8 k-points, spin-polarised) to 57 s (18 k-points) on 16 vCPUs (AMD EPYC), summing to 4.1 min.", "r²SCAN single point, 2 runs (22 atoms): 9 s (32 k-points) and 16 s (72 k-points) on 4 vCPUs (AMD EPYC).", "Together these used 2.0 vCPU-hours.", "Its runs, timed or not, include those on the perfect crystal."]}}